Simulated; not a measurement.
{"formula": "C9H10N4S2", "space_group": "P-1", "property": "point defect", "of": {"defect": "O on N's site", "site": ["N", "2i", 0.3879, 0.2851, 0.8668]}, "method": {"name": "r²SCAN+rVV10 supercell at one k-point, searched from several starting structures in PBEsol, corrected for its size, and set against HSE06's band edges", "program": "VASP 6.6.1, with our DFT code for the band edges and the permittivity, and pydefect 0.10.1 for the correction"}, "notes": ["The remaining notes are on the crystal's structure and ground state.", "In a crystal of molecules, the gap in r²SCAN+rVV10 was typically 35 to 45% narrower than by G₀W₀ in our tests."], "caution": "Some of these results are doubtful; see the notes after them.", "values": {"host_band_gap_eV": 4.21, "stable_charges": [1, -1], "further_charges_may_be_stable": true, "transition_levels": [{"charges": "+1/-1", "above_valence_band_eV": 2.03, "below_conduction_band_eV": 2.18}], "formation_energy_with_fermi_level_at_valence_band_top_eV": {"+1": 0.94, "0": 2.96, "-1": 4.99}, "formation_energy_with_fermi_level_in_mid_gap_eV": 2.89, "growth_for_these_energies": {"chemical_potentials_from_elements_at_0_K_eV": {"O": -2.48, "N": -0.09}, "in_equilibrium_with": ["the phases into which the crystal would decompose, in its place", "elemental C", "solid C₃H₆N₆", "solid (NH₄)₂S₅ from the Materials Project", "solid (NH₄)₂S from OQMD", "solid NH₄CH₂O₂N from the Materials Project"]}, "capture_of_a_carrier": {"charge_before": 1, "captures": "electron", "zero_phonon_line_eV": 2.18, "relaxation_energy_eV": 0.82, "mean_phonon_energy_meV": 64, "huang_rhys_factor": null, "classical_barrier_to_nonradiative_capture_eV": 0.57, "emission_peak_if_radiative_eV": 1.36, "emission_width_at_300_K_eV": 0.59}}, "structure": {"cell": {"a": 6.81, "b": 9.19, "c": 9.471, "alpha": 68.49, "beta": 72.32, "gamma": 73.67}, "sites": [["C", "2i", 0.0264, 0.176, 0.4811], ["C", "2i", 0.0875, 0.7186, 0.4414], ["C", "2i", 0.1881, 0.3624, 0.0768], ["C", "2i", 0.205, 0.0777, 0.0789], ["C", "2i", 0.2578, 0.2393, 0.0133], ["C", "2i", 0.2644, 0.1551, 0.607], ["C", "2i", 0.2729, 0.6456, 0.9447], ["C", "2i", 0.3871, 0.7151, 0.8038], ["C", "2i", 0.3945, 0.4344, 0.8433], ["H", "2i", 0.0308, 0.856, 0.5962], ["H", "2i", 0.0883, 0.3717, 0.1871], ["H", "2i", 0.0948, 0.063, 0.1918], ["H", "2i", 0.1328, 0.0578, 0.0004], ["H", "2i", 0.1859, 0.6993, 0.035], ["H", "2i", 0.2437, 0.6504, 0.4458], ["H", "2i", 0.3441, -0.0162, 0.0932], ["H", "2i", 0.4147, 0.8356, 0.7585], ["H", "2i", 0.4626, 0.1632, 0.7251], ["H", "2i", 0.4306, 0.958, 0.4016], ["N", "2i", 0.2241, 0.1044, 0.5072], ["N", "2i", 0.2768, 0.4875, 0.9667], ["N", "2i", 0.3879, 0.2851, 0.8668], ["N", "2i", 0.4437, 0.1064, 0.6566], ["S", "2i", 0.0573, 0.2968, 0.6726], ["S", "2i", 0.5057, 0.5845, 0.6939]], "relaxed_in": "r²SCAN+rVV10", "starting_structure": "a measured one from the Crystallography Open Database"}, "ground_state": {"method": "r²SCAN+rVV10", "program": "our DFT code", "energy_above_hull_meV_per_atom": 216, "magnetic_order": "none"}, "notes_on_the_results": {"notes": ["Charges from +1 to −1 were calculated, in a supercell of 100 atoms whose images lie 9.8 Å apart. There, at one mean-value k-point, away from Γ, VASP relaxed 14 defect structures with PBEsol, and then, with r²SCAN+rVV10, the best at each charge that the defect held. A relaxation stops, often at its first step in the second functional, once it is predicted to gain under 4 meV more in the first or 8 meV in the second, and that gain is counted. One that runs out of steps may have up to 50 meV left. The size correction (after Kumagai and Oba) uses a static permittivity of 3.4 to 3.9 by axis. Of two sites it is on the one that is lowest at a charge of +1, by 2.51 eV in PBEsol. Its other charges were started only there, and on another site its levels may differ. Of the four sites that N has, only three were calculated.", "Aligned by the mean electrostatic potential, HSE06's valence-band top lies 0.42 eV below r²SCAN+rVV10's, and its conduction-band bottom 0.42 eV above r²SCAN+rVV10's, whose gap is 3.37 eV with the supercell's settings. Unless it is said below, a deep level stays put while those edges move, so its depth changes by that edge's shift.", "The level (+1/−1) takes more than one electron at once, but there the charge 0 lies 0.00 eV higher, so near that a negative U isn't shown.", "At a charge of +1, it has 2 C at 1.33 to 1.42 Å, where N had 2 C at 1.32 to 1.39 Å, and lies 0.3 Å off the site. At a charge of −1, it has 1 C at 1.28 Å, where N had 2 C at 1.32 to 1.39 Å (of which 1 C is now 2.97 Å away), and lies 1.6 Å off the site, and one H atom has moved 1.7 Å away from the defect's site.", "By these energies the crystal can't form from H₂ and N₂ at 1000 K and 1 bar (−0.71 eV for H and −1.03 eV for N), so, of the growths that its competing phases allow, the one that needs the least of those gases is taken, whether or not it is the best. These energies put the crystal 216 meV per atom above its competing phases of other formulas, so it is taken as level with them, which narrows the chemical potentials' range or fixes them.", "At a charge of +1 the defect can capture an electron from the conduction-band bottom, which frees 2.18 eV. The atoms then move, by 4.6 amu^½ Å in mass-weighted distance, and give 0.82 eV to phonons, so the emission peaks at 1.36 eV. Of that relaxation, 0.11 eV is the correction for the cell's size, mostly for the ions' polarisation beyond it. The motion and its forces are only those within the cell. By the forces that set off that motion, the phonons' mean energy is 64 meV, and so the Huang–Rhys factor is 13. That makes the band 0.54 eV wide at half its height in the cold, and 0.59 eV at 300 K. The two states' parabolas cross 0.57 eV up, which is the classical barrier to capture without light. Any error in HSE06's gap passes into these energies. This capture is at the level (+1/0), 2.03 eV above the valence-band top and 2.18 eV below the conduction-band bottom. That isn't among the levels above, since the state at a charge of 0 misses being stable by 0.00 eV where it comes nearest. In that state, with one unpaired electron and 38% of the atoms' spin on one C, it has 2 C at 1.41 Å, where N had 2 C at 1.32 to 1.39 Å. Stiff modes rule the phonons' mean energy, and far softer ones the atoms' motion, so that Huang–Rhys factor can't be trusted. The electron is taken from its band's edge, though by this method it first traps itself in this crystal, by 0.57 eV, which would lower the zero-phonon line by as much. In our tests in GaN, this method's emission peaks were 0.15 to 0.9 eV too low.", "At a charge of −1 at least one starting structure didn't settle, or rearranged the whole cell, and is left out. It didn't settle on every site, so a lower one may have been missed.", "No growth is in equilibrium with so unstable a crystal. Its own atoms' chemical potentials are on average 0.22 eV higher than those that are used, and one element's may be many times that, which would shift the formation energies, but not the levels.", "Only the nearest neighbours are listed, so longer bonds may be left out. HSE06 often makes so wide a gap too narrow, by a few tenths of an eV or, in the widest, by over 2 eV, so levels may lie further from one edge or both than is given, and one just inside the true gap may be missed. The edges' error also passes into the formation energies of charged states, and of those with a shallow or localised carrier."], "on_the_method": {"known_error": "Twenty donors' levels were 0.15 eV from measured ones on average, but the seven deeper than 0.1 eV were 0.4 off and the worst 1.4; formation energies were 0.5 eV off for Schottky and Frenkel pairs, nearly all in halides, and a like calculation of neutral oxygen vacancies was 0.8 eV off."}}, "run_times": {"this_property": ["Our DFT code, r²SCAN single point, 2 runs (50 atoms): 9 s (24 k-points) and 13 s (80 k-points) on 16 vCPUs (AMD EPYC).", "Our DFT code, r²SCAN single point with band energies, 4 runs (50 atoms): from 9 s (45 k-points, bands at 4 k-points) to 25 s (24 k-points, bands at 93 k-points) on 16 vCPUs (AMD EPYC), summing to 61 s.", "Our DFT code, HSE06 single point with band energies (50 atoms, 12 k-points, bands at 3 k-points): 2.4 min on 16 vCPUs (AMD EPYC).", "Our DFT code, r²SCAN DFPT Γ-point phonons, permittivity and Born charges with their ground state (50 atoms, 24 k-points, further k-points of its own for the field's response): 99 s on 16 vCPUs (AMD EPYC).", "pydefect, finite-size charge corrections, 17 runs: 2 to 3 s each on 4 vCPUs, summing to 37 s.", "Its runs, timed or not, include those on the perfect crystal, and any on an element, but not those behind its hull of competing phases."]}}